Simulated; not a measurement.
{"formula": "LaAl4", "space_group": "Imma", "property": "Bader charges", "method": {"name": "r²SCAN, with Bader's analysis of the density", "program": "our DFT code", "known_error": "In our tests on over 100 crystals, our DFT code's and VASP's mean charges of an element differed by 0.01 e in the median, and by about 0.3 e at most, in perchlorates, where our DFT code's match a calculation with all the electrons."}, "notes": ["Sites are numbered by element in the order of the structure's list, and are given only where an element's atoms differ by 0.05 e or more.", "A Bader charge is not an oxidation state: in a salt it's usually smaller, and in an alloy it also counts how the atoms share the space.", "Our own script averages the atoms' charges, and gives any maximum of the density on a bond between two like atoms of a non-metal or metalloid to those atoms.", "Electrons between the atoms, as in an electride, count as an atom's unless the density has a maximum there."], "values": {"mean_charges_e": {"La": 1.13, "Al": -0.28}, "charges_of_unlike_sites_e": {"Al1": -0.3, "Al2": -0.06, "Al3": -0.38}, "mean_basin_volumes_Å3": {"La": 23.2, "Al": 20.3}}, "structure": {"cell": {"a": 4.485, "b": 6.694, "c": 13.903}, "sites": [["La", "4e", 0, 0.25, 0.3831], ["Al", "4a", 0, 0, 0], ["Al", "4e", 0, 0.25, 0.615], ["Al", "8h", 0, 0.0517, 0.8027]], "relaxed_in": "r²SCAN", "starting_structure": "a guess, made by putting other elements into a structure that a learned potential had relaxed, and scaling its cell"}, "ground_state": {"method": "r²SCAN", "program": "our DFT code", "energy_above_hull_meV_per_atom": 43, "magnetic_order": "none"}, "notes_on_the_results": {"notes": ["The remaining notes are on the crystal's structure and ground state.", "Another structure of this formula, one from the Materials Project in space group I4/mmm, lies 38 meV per atom below the crystal."]}, "run_times": {"this_property": ["Our DFT code, r²SCAN single point with Bader charges (10 atoms, 432 k-points): 37 s on 4 vCPUs (Intel Xeon)."]}}